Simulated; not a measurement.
{"formula": "NaLi2CrCl6", "space_group": "C2/c", "property": "electric field gradients and quadrupole couplings", "method": {"name": "r²SCAN+U (U = 1 eV on Cr)", "program": "dft", "known_error": "In our tests on 74 crystals, none a known magnet or with a U, 83 quadrupole couplings lay typically 10% from the measured ones, but small ones can be far off, and in four salts with nearly degenerate d orbitals Fe's Mössbauer splittings were mostly 1.6 to 3 times too large."}, "notes": ["The gradients are for atoms at rest. Vzz is the tensor's principal value of largest size. A coupling is the size of eQVzz/h, for the isotope's tabulated quadrupole moment Q (Stone, IAEA, INDC(NDS)-0833, 2021). A site's number counts its element's sites in the structure's order.", "The gradients are those of the magnetic state, whose order, uneven filling of the orbitals or slight distortion can give a site a gradient or an asymmetry that the structure's symmetry forbids. Where it makes a site's atoms differ, the largest is given. An NQR line leaves out the hyperfine field of that order, which would split it.", "The remaining notes are on the crystal's structure and ground state.", "In our tests on five chlorides and bromides, the gap in r²SCAN with a U was up to 1.5 eV too narrow.", "r²SCAN+U can choose the wrong magnetic order, or give one to a crystal that really has none."], "caution": "Some of these results are doubtful; see the notes after them.", "structure": {"cell": {"a": 11.766, "b": 11.293, "c": 6.664, "beta": 97.67}, "sites": [["Na", "4e", 0, 0.0849, 0.25], ["Li", "8f", 0.1715, 0.4068, 0.3025], ["Cr", "4e", 0, 0.7377, 0.25], ["Cl", "8f", 0.1104, 0.2565, 0.0706], ["Cl", "8f", 0.1197, 0.1097, 0.6384], ["Cl", "8f", 0.1231, 0.4079, 0.6403]], "relaxed_in": "r²SCAN+U (U = 1 eV on Cr)", "starting_structure": "a calculated one from the Alexandria database"}, "values": {"sites": {"Na": {"Vzz_1e21_V_per_m2": 0.43, "asymmetry": 0.79, "isotope": "23Na", "quadrupole_coupling_size_MHz": 1.09, "highest_NQR_line_MHz": 0.6}, "Li": {"Vzz_1e21_V_per_m2": -0.043, "asymmetry": 0.97, "isotope": "7Li", "quadrupole_coupling_size_MHz": 0.042, "highest_NQR_line_MHz": 0.024}, "Cr": {"Vzz_1e21_V_per_m2": -1.93, "asymmetry": 0.1, "isotope": "53Cr", "quadrupole_coupling_size_MHz": 6.98, "highest_NQR_line_MHz": 3.5}, "Cl1": {"Vzz_1e21_V_per_m2": 12.9, "asymmetry": 0.33, "Vzz_axis": "towards a neighbouring Cr", "isotope": "35Cl", "quadrupole_coupling_size_MHz": 25.5, "highest_NQR_line_MHz": 13.0}, "Cl2": {"Vzz_1e21_V_per_m2": 11.2, "asymmetry": 0.2, "Vzz_axis": "towards a neighbouring Cr", "isotope": "35Cl", "quadrupole_coupling_size_MHz": 22.1, "highest_NQR_line_MHz": 11.1}, "Cl3": {"Vzz_1e21_V_per_m2": 12.3, "asymmetry": 0.54, "Vzz_axis": "towards a neighbouring Cr", "isotope": "35Cl", "quadrupole_coupling_size_MHz": 24.4, "highest_NQR_line_MHz": 12.8}}}, "ground_state": {"method": "r²SCAN+U", "program": "dft", "energy_above_hull_meV_per_atom": 32, "magnetic_order": "antiferromagnetic", "kind_of_order_is_decided_in_this_method": false}, "notes_on_the_results": {"notes": ["By Löwdin's projections, Cl1's p orbital along the axis of Vzz holds 1.73 electrons, and the two across it 1.94 each on average; Cl2's p orbital along the axis of Vzz holds 1.75 electrons, and the two across it 1.94 each on average; Cl3's p orbital along the axis of Vzz holds 1.74 electrons, and the two across it 1.94 each on average. These counts move charge from anions to cations, so they compare only between sites with like neighbours, and to about 0.03 electron. In our tests such counts followed large changes of a gradient, but not always those of about 10%.", "Where the asymmetry is near 1, Vzz's sign and axis say little.", "The remaining notes are on the crystal's structure and ground state.", "The magnetic order is undecided, since the lowest states are too close to rank with confidence.", "The gap depends on the order: in r²SCAN+U and on the same k-points, another state, with a net moment of 3.0 μB per formula unit, has a gap that is 0.26 eV narrower."]}, "run_times": {"this_property": ["r²SCAN+U single point with electric field gradients (20 atoms, 96 k-points, spin-polarised): 75 s on 16 vCPUs (Intel Xeon).", "r²SCAN+U single point (20 atoms, 96 k-points, spin-polarised): 59 s on 16 vCPUs (Intel Xeon).", "Together these used 36 vCPU-minutes."]}}